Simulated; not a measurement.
{"formula": "WCrAl", "space_group": "P3m1", "property": "electric field gradients and quadrupole couplings", "method": {"name": "r²SCAN", "program": "dft", "known_error": "In our tests on 74 crystals, none a known magnet or with a U, 83 quadrupole couplings lay typically 10% from the measured ones, but small ones can be far off, and in four salts with nearly degenerate d orbitals Fe's Mössbauer splittings were mostly 1.6 to 3 times too large."}, "notes": ["The gradients are for atoms at rest. Vzz is the tensor's principal value of largest size. A coupling is the size of eQVzz/h, for the isotope's tabulated quadrupole moment Q (Stone, IAEA, INDC(NDS)-0833, 2021).", "Spin–orbit coupling is left out, which can move the gradients at and beside W. In our tests it moved some heavy elements' by next to nothing, and Bi's in Bi₂Se₃ by over half.", "We haven't compared a gradient at W with measurement, so the known error doesn't cover it.", "The gradients are those of the magnetic state, whose order, uneven filling of the orbitals or slight distortion can give a site a gradient or an asymmetry that the structure's symmetry forbids. Where it makes a site's atoms differ, the largest is given. An NQR line leaves out the hyperfine field of that order, which would split it.", "The remaining notes are on the crystal's structure and ground state.", "r²SCAN puts the magnetic metals Cr, Fe and Co too low in energy beside many of their compounds, so one that has been made can seem unstable, most of all where that element is among its competing phases.", "r²SCAN can give a metal moments that are too large, or that the real one lacks, and can choose the wrong order."], "caution": "Some of these results are doubtful; see the notes after them.", "structure": {"cell": {"a": 4.304, "c": 2.677}, "sites": [["W", "1a", 0, 0, 0], ["Cr", "1b", "1/3", "2/3", 0.2559], ["Al", "1c", "2/3", "1/3", 0.5881]], "relaxed_in": "r²SCAN", "starting_structure": "a calculated one from the Alexandria database"}, "values": {"sites": {"W": {"Vzz_1e21_V_per_m2": -13.4, "asymmetry": 0.0}, "Cr": {"Vzz_1e21_V_per_m2": 1.12, "asymmetry": 0.0, "isotope": "53Cr", "quadrupole_coupling_size_MHz": 4.05, "highest_NQR_line_MHz": 2.02}, "Al": {"Vzz_1e21_V_per_m2": 1.71, "asymmetry": 0.0, "Vzz_axis": "along c (towards a neighbouring Al)", "isotope": "27Al", "quadrupole_coupling_size_MHz": 6.04, "highest_NQR_line_MHz": 1.81}}}, "ground_state": {"method": "r²SCAN", "program": "dft", "energy_above_hull_meV_per_atom": 136, "magnetic_order": "antiferromagnetic"}, "notes_on_the_results": {"notes": ["By Löwdin's projections, Al's p orbital along the axis of Vzz holds 0.72 electrons, and the two across it 0.88 each on average. These counts move charge from anions to cations, so they compare only between sites with like neighbours, and to about 0.03 electron. In our tests an imbalance of under 0.2 electron followed the gradient poorly.", "At W and Cr, a coarser mesh of k-points may change the gradient by up to a quarter, or by 0.04 × 10²¹ V/m² where it is small."]}, "run_times": {"this_property": ["r²SCAN single point with electric field gradients, 2 runs (6 atoms, spin-polarised): 30 s (5,445 k-points) and 33 s (2,304 k-points) on 16 vCPUs.", "r²SCAN single point (6 atoms, 1,152 k-points, spin-polarised): 59 s on 4 vCPUs (Intel Xeon).", "Together these used 21 vCPU-minutes."]}}